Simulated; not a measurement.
{"formula": "V4Cr3Ni", "space_group": "Pmmm", "property": "orbital make-up of the electronic states", "method": {"name": "r²SCAN, with Löwdin's projections of the states", "program": "our DFT code", "known_error": "In our tests on 61 crystals, our DFT code and VASP agreed within 0.05 eV on a centre and 1 point on a share nine times in ten, but another choice of orbitals often changes a share by 10 to 60% of itself, and typically moves a centre by 0.1 eV, or by 0.3 for an early metal's d and 0.7 for a metal's p."}, "notes": ["Our DFT code projects the states on free atoms' orbitals, made orthogonal by Löwdin's method, and our own script averages over energy, so counts and shares are approximate.", "A shell's centre is the mean energy of the middle 80% of its filled states, over all its element's atoms, and its marks are the means around their 10% and 90% points. Its count includes its share of the bonds, so a formally empty shell has one too.", "Energies are from the Fermi level, and states are counted down to −12 eV, or −17 for V 3d and Cr 3d. A shell may have gaps between its marks, so its centre is a mean and needn't be a level. Weight in a distant band can pull a mark far out, and the centre too.", "Densities of states are of both spins, and are converged to about 5%, except beside narrow peaks and in dips. Those at the Fermi level are averaged over about 0.1 eV, so beside a steep edge they take in its tail.", "The rest of the states lies in shells that aren't named, such as most elements' outer s, or in no orbital, as between the atoms. Most metals' empty p shells aren't projected on, so their neighbours' counts and shares take in part of that weight.", "The remaining notes are on the crystal's structure and ground state.", "r²SCAN puts the magnetic metals Cr, Fe and Co too low in energy beside many of their compounds, so one that has been made can seem unstable, most of all where that element is among its competing phases.", "r²SCAN can give a metal moments that are too large, or that the real one lacks, and can choose the wrong order."], "values": {"filled_shells": {"V 3d": {"electrons_per_atom": 3.9, "centre_eV": -1.73, "lower_mark_eV": -3.5, "upper_mark_eV": -0.4}, "Cr 3d": {"electrons_per_atom": 5.2, "centre_eV": -1.73, "lower_mark_eV": -3.3, "upper_mark_eV": -0.6}, "Ni 3d": {"electrons_per_atom": 8.7, "centre_eV": -2.72, "lower_mark_eV": -3.9, "upper_mark_eV": -1.3}}, "states_at_the_fermi_level_per_eV_per_atom": 0.67, "mean_states_per_eV_per_atom_in_ranges_from_the_fermi_level": {"−1.5 to 0 eV": 1.42, "−0.3 to 0 eV": 0.88, "0 to 0.3 eV": 0.57, "0 to 1.5 eV": 0.66}, "shares_at_the_fermi_level_percent": {"V 3d": 54, "Cr 3d": 22, "Ni 3d": 7, "the rest": 17}, "states_at_the_fermi_level_per_eV_per_atom_of_its_element": {"V 3d": 0.72, "Cr 3d": 0.39, "Ni 3d": 0.36}}, "structure": {"cell": {"a": 2.966, "b": 4.121, "c": 8.246}, "sites": [["V", "1a", 0, 0, 0], ["V", "1c", 0, 0, 0.5], ["V", "2r", 0, 0.5, 0.2511], ["Cr", "1f", 0.5, 0.5, 0], ["Cr", "2s", 0.5, 0, 0.2545], ["Ni", "1h", 0.5, 0.5, 0.5]], "relaxed_in": "r²SCAN", "starting_structure": "a calculated one from the Alexandria database"}, "ground_state": {"method": "r²SCAN", "program": "our DFT code", "energy_above_hull_meV_per_atom": 44, "magnetic_order": "ferrimagnetic"}, "notes_on_the_results": {"notes": ["Within 1.5 eV of the Fermi level the density of states, per eV and atom and averaged over about 0.1 eV, is highest (1.93) at −1.00 eV. Within 1.5 eV of the Fermi level it is lowest (0.49) at +0.40 eV."]}, "run_times": {"this_property": ["Our DFT code, r²SCAN single point with density of states (8 atoms, 540 k-points, 2,816-point k-mesh for the density of states, spin-polarised): 59 s on 16 vCPUs (AMD EPYC)."]}}